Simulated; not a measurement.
{"material": "amorphous In₃₀Al₂₈Sn₂₄Zn₁₈ oxide", "family": "amorphous oxide semiconductors", "design": {"base": "In", "second": "Zn", "second_percent": 18, "third": "Al", "third_percent": 28, "fourth": "Sn", "fourth_percent": 24}, "nominal_atomic_percent": {"Al": 11.07, "In": 11.86, "O": 60.47, "Sn": 9.49, "Zn": 7.11}, "method": "One cell of this glass, which learned potentials quenched from the melt and DFT then relaxed. One cell's values scatter about the glass's. Springs kept the hot anions from pairing. So fast a quench leaves more disorder than a real glass has, and the composition may really crystallise or unmix. VASP then calculated the cells in r²SCAN+rVV10 at one k-point, without spin. A cell counts as relaxed if no force is over 0.15 eV/Å. A learned potential proposes how the ions follow a strain or a field, and directions in which it slides are pinned. That can leave one cell's modulus a fifth too high. The moduli are Voigt's averages, an upper bound. Neighbours are counted within 1.32 times the cation's usual distance to its three nearest anions, and their means are over the cations. The mean bond length averages each kind of bond's median. The formation energy is from the elements' crystals and molecules, whose runs had their own cutoff and k-meshes, with no correction. The electrons' responses are plain r²SCAN's. ε∞ is from our DFT code, by perturbation theory on a 3×3×3 mesh, with the cells as VASP had relaxed them. The ions' part of κ is VASP's, with Born charges from a finite field at one k-point. The spectrum is VASP's, of independent electrons on a 3×3×3 mesh, with the empty bands raised by HSE06's shift. Tauc's line is fitted where α is 30,000 to 200,000 per cm, and no gap is given where it ends well below the cells' lowest transitions. The index is at 633 nm, from our DFT code's ε∞, with that spectrum's dispersion.", "check_against_measurements": {"summary": "Against measurements on dense films and bulk glasses of oxides and oxynitrides, this method's mean error, and its root-mean-square error in a change, were: density 1% low and 5% (45 cases); Young's modulus 18% low and 21% (29 cases); index 1% high and 3% (34 cases); dielectric constant κ 3% low and 37% (76 cases); Tauc gap 13% low and 23% (31 cases, and 1 with no value). Over amorphous materials of all sorts, they were 1% high and 2% for 50 bond lengths, and 1% high and 13% for 53 coordination numbers. No formation energy or thermal conductivity was compared. Those cases had ε∞ from VASP's finite field at one k-point, so the index and κ with our DFT code's ε∞ haven't been compared with measurements.", "properties": {"density": {"bar": "met", "least_change_taken_as_resolved": "12%"}, "Young's modulus": {"bar": "missed, with an error in a change of 21% (23% among films), against a bar of 11% and 64% for predicting no change", "least_change_taken_as_resolved": "26%"}, "refractive index": {"bar": "missed, with an error in a change of 4.1% among films, against a bar of 3.5% and 19% for predicting no change", "least_change_taken_as_resolved": "7%"}, "dielectric constant κ": {"bar": "missed, with an error in a change of 37% (45% among films), against a bar of 15% and 90% for predicting no change", "least_change_taken_as_resolved": "57%"}, "mean bond length": {"bar": "missed, with an error in a change of 2.7% among films, against a bar of 2% and 22% for predicting no change", "least_change_taken_as_resolved": "4%"}, "mean coordination number": {"bar": "missed, with an error in a change of 13% (15% among films), against a bar of 10% and 69% for predicting no change", "least_change_taken_as_resolved": "17%"}}}, "atoms_in_the_cell": {"Al": 11, "In": 11, "O": 58, "Sn": 9, "Zn": 7}, "density_g_per_cm3": 5.491, "youngs_modulus_gpa": 128.316, "mean_coordination": 4.974, "mean_bond_length_angstrom": 2.006, "formation_energy_ev_per_atom": -2.17, "static_dielectric_constant": 12.888, "refractive_index": 1.956, "bulk_modulus_gpa": 121.589, "shear_modulus_gpa": 48.453, "electronic_dielectric_constant": 3.692, "hse06_gap_between_levels_at_gamma_ev": 2.933, "failures": [], "structure_from_the_learned_potential": {"cubic_cell_side_angstrom": 10.68, "positions_angstrom": {"Al": [[1.119, 9.065, 10.091], [5.49, 7.996, 5.885], [10.022, 8.98, 5.205], [7.538, 7.86, 3.963], [10.26, 1.475, 5.329], [6.161, 3.82, 7.949], [9.487, 5.435, 3.427], [7.274, 2.117, 10.498], [2.812, 2.073, 4.203], [3.087, 2.691, 7.602], [6.59, 10.619, 8.85]], "In": [[6.691, 8.861, 1.18], [1.935, 10.596, 6.745], [7.155, 5.055, 1.696], [4.645, 2.299, 1.32], [3.09, 7.645, 1.246], [9.465, 0.074, 0.395], [10.036, 2.338, 2.509], [1.489, 1.856, 10.1], [1.004, 4.34, 5.031], [8.456, 6.056, 6.683], [7.452, 3.492, 4.68]], "O": [[2.442, 6.307, 8.336], [9.853, 7.8, 6.498], [0.527, 8.352, 4.058], [2.112, 8.566, 6.611], [2.919, 9.287, 3.555], [9.475, 4.952, 5.136], [5.77, 1.017, 10.327], [10.448, 0.316, 2.212], [8.65, 3.981, 2.844], [6.022, 8.22, 3.1], [7.07, 4.422, 6.561], [4.285, 6.936, 10.362], [8.833, 2.119, 0.761], [2.743, 9.133, 9.4], [8.396, 6.697, 3.008], [2.359, 1.182, 8.217], [7.357, 3.04, 8.969], [7.051, 7.276, 5.543], [0.059, 10.526, 5.778], [5.241, 7.798, 7.597], [3.146, 1.092, 0.385], [5.258, 9.733, 5.29], [6.098, 4.694, 3.498], [6.502, 0.041, 2.367], [0.493, 5.139, 3.13], [3.902, 1.263, 3.046], [1.867, 3.519, 6.676], [8.925, 1.732, 4.231], [4.432, 9.346, 1.199], [1.47, 6.216, 5.713], [4.204, 7.027, 5.179], [10.459, 2.682, 9.284], [1.902, 5.908, 0.431], [0.457, 10.645, 9.898], [9.808, 2.398, 6.69], [4.844, 10.582, 8.126], [6.42, 3.249, 0.91], [9.226, 5.408, 0.569], [2.97, 6.42, 2.954], [4.867, 2.736, 7.313], [6.292, 1.705, 4.779], [0.075, 7.844, 9.302], [7.15, 0.518, 7.251], [7.891, 6.897, 8.612], [6.945, 6.777, 0.438], [0.897, 3.127, 1.226], [2.807, 3.434, 9.2], [3.783, 4.189, 1.033], [6.158, 9.104, 9.79], [10.147, 5.423, 7.941], [8.506, 9.304, 4.352], [2.895, 3.824, 3.809], [3.323, 1.232, 5.713], [1.34, 8.678, 1.078], [0.954, 2.127, 4.334], [8.755, 8.774, 0.607], [5.299, 5.098, 8.859], [8.1, 0.557, 9.586]], "Sn": [[9.067, 7.084, 10.242], [2.069, 4.656, 2.002], [5.375, 0.901, 6.355], [0.714, 6.906, 7.491], [4.77, 10.022, 3.229], [3.352, 5.2, 9.827], [5.996, 7.015, 9.285], [4.159, 10.399, 10.064], [2.348, 7.638, 4.627]], "Zn": [[8.644, 1.784, 8.045], [0.998, 9.663, 2.682], [4.51, 5.516, 3.963], [9.88, 3.799, 10.627], [7.6, 0.348, 3.96], [3.416, 7.937, 8.01], [0.212, 3.659, 7.72]]}}, "structure_relaxed_by_dft": {"cubic_cell_side_angstrom": 10.667, "positions_angstrom": {"Al": [[1.111, 9.058, 10.077], [5.481, 7.978, 5.875], [10.005, 8.971, 5.204], [7.528, 7.859, 3.951], [10.25, 1.47, 5.319], [6.157, 3.812, 7.941], [9.477, 5.439, 3.42], [7.265, 2.109, 10.479], [2.808, 2.071, 4.21], [3.093, 2.685, 7.606], [6.59, 10.595, 8.838]], "In": [[6.684, 8.86, 1.165], [1.933, 10.58, 6.763], [7.139, 5.045, 1.693], [4.641, 2.304, 1.339], [3.084, 7.645, 1.239], [9.458, 0.075, 0.401], [10.025, 2.353, 2.506], [1.486, 1.863, 10.103], [0.992, 4.329, 5.034], [8.444, 6.049, 6.677], [7.445, 3.483, 4.677]], "O": [[2.443, 6.296, 8.322], [9.838, 7.791, 6.494], [0.518, 8.332, 4.06], [2.105, 8.552, 6.605], [2.907, 9.27, 3.538], [9.459, 4.958, 5.129], [5.768, 1.013, 10.284], [10.45, 0.335, 2.209], [8.636, 3.984, 2.843], [6.016, 8.223, 3.085], [7.054, 4.419, 6.548], [4.28, 6.934, 10.347], [8.813, 2.119, 0.769], [2.733, 9.128, 9.386], [8.387, 6.7, 2.997], [2.382, 1.173, 8.234], [7.361, 3.039, 8.957], [7.046, 7.273, 5.529], [0.061, 10.512, 5.779], [5.246, 7.771, 7.586], [3.151, 1.109, 0.394], [5.24, 9.713, 5.28], [6.086, 4.678, 3.494], [6.485, 0.059, 2.346], [0.492, 5.119, 3.128], [3.891, 1.258, 3.053], [1.875, 3.503, 6.671], [8.913, 1.738, 4.226], [4.42, 9.35, 1.184], [1.463, 6.201, 5.702], [4.196, 7.012, 5.169], [10.439, 2.664, 9.274], [1.888, 5.901, 0.421], [0.458, 10.641, 9.883], [9.805, 2.405, 6.674], [4.837, 10.543, 8.107], [6.407, 3.245, 0.9], [9.222, 5.404, 0.573], [2.957, 6.415, 2.944], [4.867, 2.714, 7.326], [6.277, 1.702, 4.772], [0.079, 7.839, 9.283], [7.143, 0.52, 7.241], [7.89, 6.885, 8.603], [6.93, 6.764, 0.442], [0.902, 3.124, 1.227], [2.792, 3.436, 9.195], [3.784, 4.192, 1.034], [6.166, 9.081, 9.77], [10.137, 5.417, 7.938], [8.495, 9.301, 4.339], [2.905, 3.823, 3.809], [3.315, 1.22, 5.715], [1.327, 8.665, 1.076], [0.957, 2.125, 4.329], [8.753, 8.762, 0.6], [5.293, 5.086, 8.85], [8.098, 0.55, 9.579]], "Sn": [[9.072, 7.073, 10.227], [2.067, 4.658, 1.997], [5.365, 0.886, 6.347], [0.719, 6.898, 7.479], [4.756, 10.014, 3.216], [3.35, 5.199, 9.816], [5.996, 6.999, 9.277], [4.145, 10.406, 10.039], [2.344, 7.625, 4.621]], "Zn": [[8.659, 1.776, 8.041], [0.981, 9.647, 2.685], [4.486, 5.484, 3.96], [9.845, 3.79, 10.608], [7.587, 0.357, 3.944], [3.424, 7.931, 8.004], [0.224, 3.657, 7.727]]}}, "run_times": ["r²SCAN response to a field in our DFT code, 4 runs (96 to 104 atoms): 23 to 27 s each on one H100."]}